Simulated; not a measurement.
{"formula": "CuGaTeS", "space_group": "Cc", "property": "point defect", "of": {"defect": "S vacancy"}, "method": {"name": "HSE06 supercell at one k-point, with the atoms held where r²SCAN left them after a search in PBEsol, and corrected for its size", "program": "VASP 6.6.1, with our DFT code for the band gap and the permittivities, and pydefect 0.10.1 for the correction", "known_error": "Seven anion vacancies' levels were 0.5 eV from measured ones on average."}, "notes": ["Charges from +2 to −2 were calculated, in a supercell of 48 atoms whose images lie 10.6 Å apart. There, at one mean-value k-point, away from Γ, VASP relaxed 13 defect structures with PBEsol, and then, with r²SCAN, the best at each charge that the defect held. A relaxation stops, often at its first step in the second functional, once it is predicted to gain under 4 meV more in the first or 8 meV in the second, and that gain is counted. One that runs out of steps may have up to 50 meV left. The size correction (after Kumagai and Oba) uses a static permittivity of 11.8 to 12.9 by axis.", "The remaining notes are on the crystal's structure and ground state.", "r²SCAN puts Cu's and Ag's filled d levels too high, so such a compound's gap is typically 0.6 to 1.1 eV too narrow, and can close."], "caution": "Some of these results are doubtful; see the notes after them.", "structure": {"cell": {"a": 8.021, "b": 8.025, "c": 6.854, "beta": 124.91}, "sites": [["Cu", "4a", 0, 0.1517, 0], ["Ga", "4a", 0.0433, 0.3916, 0.4996], ["Te", "4a", 0.1456, 0.1189, 0.7502], ["S", "4a", 0.1524, 0.3752, 0.2495]], "relaxed_in": "r²SCAN", "starting_structure": "a calculated one from the Open Quantum Materials Database"}, "values": {"host_band_gap_eV": 1.62, "stable_charges": [2, 0, -2], "further_charges_may_be_stable": true, "transition_levels": [{"charges": "+2/0", "above_valence_band_eV": 0.13, "below_conduction_band_eV": 1.49}, {"charges": "0/-2", "above_valence_band_eV": 1.08, "below_conduction_band_eV": 0.55}]}, "ground_state": {"method": "r²SCAN", "program": "our DFT code", "energy_above_hull_meV_per_atom": 40, "magnetic_order": "none"}, "notes_on_the_results": {"notes": ["VASP then ran HSE06 on five of the defect's structures and on the perfect cell, with the atoms held. Those are the states that were stable in r²SCAN or might become so, and the hybrid hasn't tested any other charge. The valence-band top is the perfect cell's highest level, moved by r²SCAN's step from its k-point to the true top, and the gap of 1.6 eV is HSE06's by our DFT code. These values leave out spin–orbit coupling, which narrows the ground state's gap by 0.03 eV.", "As the Fermi level rises through the gap, the defect's charge goes from +2 to 0, then −2. (+2/0) lies 0.13 eV above the valence-band top and 1.49 eV below the conduction-band bottom. It takes more than one electron at once (negative U), and there the charge +1 lies 1.00 eV higher. (0/−2) lies 1.08 eV above the valence-band top and 0.55 eV below the conduction-band bottom. It takes more than one electron at once, but there the charge −1 lies 0.06 eV higher, so near that a negative U isn't shown.", "Counting from the valence-band top, the study from r²SCAN's energies, in the same gap, has (+2/0) at 0.09 eV; (0/−2) at 1.09 eV.", "At a charge of +2, its 2 nearest Cu (at first 2.29 Å away) move about 0.8 Å outwards, and its 2 nearest Ga (at first 2.34 Å away) move about 0.65 Å outwards. At a charge of 0, its 2 nearest Cu (at first 2.29 Å away) move about 0.7 Å outwards, and its 2 nearest Ga (at first 2.34 Å away) move about 0.45 Å inwards. At a charge of −2, its 2 nearest Cu (at first 2.29 Å away) move about 0.05 Å inwards, and its 2 nearest Ga (at first 2.34 Å away) move about 0.6 Å inwards.", "That near the valence-band top, and at so high a charge, (+2/0) may not lie in the gap at all, given the error of the correction for the cell's size. Not every starting structure settled in the search for a distortion that traps an electron at a charge of +2, so a lower state at a charge of +1 may have been missed."]}, "run_times": {"this_property": ["Our DFT code, r²SCAN single point (8 atoms, 60 k-points): 13 s on 4 vCPUs (AMD EPYC).", "Our DFT code, HSE06 single point with band energies (8 atoms, 80 k-points, bands at 4 k-points): 2.7 min on 16 vCPUs (AMD EPYC).", "Our DFT code, r²SCAN single point with band energies (8 atoms, 5×5×5 k-mesh, bands at 4 k-points): 18 s on 4 vCPUs (AMD EPYC).", "Our DFT code, r²SCAN DFPT Γ-point phonons, permittivity and Born charges with their ground state (8 atoms, 128 k-points, further k-points of its own for the field's response): 3.0 min on 16 vCPUs (AMD EPYC).", "pydefect, finite-size charge corrections, 26 runs: 2 to 4 s each on 4 vCPUs (AMD EPYC), summing to 75 s.", "Its runs, timed or not, include those on the perfect crystal, and the semilocal search for the defect's structures."]}}